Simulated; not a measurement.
{"formula": "P2O5", "space_group": "Fdd2", "property": "dielectric response", "method": {"name": "r²SCAN perturbation theory, at 0 K", "program": "dft", "known_error": "In our tests against measurements, in r²SCAN, electronic permittivities of main-group and closed-shell compounds were typically 4% too high (65 crystals), and static ones under 20 were 4% off (85, mostly measured at room temperature)."}, "notes": ["The indices and the reflectance, at normal incidence, hold well below the gap and above the vibrations, and the polarisability is by Clausius and Mossotti's relation. A single permittivity is a mean over directions, and the single index and the reflectance follow from the mean electronic permittivity. The principal indices are listed lowest first, and the birefringence is their spread.", "Tensors have x along a and y in the plane of a and b, and a Born tensor is that of the atom at its site's listed position, with a row for each direction of the field. An element's sites are numbered in the structure's order.", "The listed frequencies are harmonic, at Γ and transverse, with each degenerate set given once. Stability away from Γ wasn't calculated.", "The static permittivity is for a cell that keeps its shape, so it leaves out any part from a piezoelectric strain.", "The remaining notes are on the crystal's structure and ground state.", "A real form can lie above another if it is made at high pressure or temperature. DFT can also misrank two forms, as r²SCAN puts rutile above anatase, and hcp Co above bcc.", "The gap in r²SCAN is typically 20 to 30% too narrow, by our tests."], "values": {"static_permittivity": 4.73, "electronic_permittivity": 2.43, "ionic_permittivity": 2.29, "refractive_index": 1.56, "principal_refractive_indices": [1.534, 1.568, 1.579], "birefringence": 0.045, "reflectance_below_the_gap": 0.048, "electronic_polarisability_Å3_per_formula_unit": 6.84, "static_permittivity_tensor": [[5.14, 0, 0], [0, 5.58, 0], [0, 0, 3.46]], "electronic_permittivity_tensor": [[2.46, 0, 0], [0, 2.49, 0], [0, 0, 2.35]], "born_charges_e": [{"site": "P", "mean": 3.65, "tensor": [[3.85, 0.04, 0.52], [0.2, 4.02, 0.11], [0.72, -0.04, 3.08]]}, {"site": "O1", "mean": -1.62, "tensor": [[-1.28, -0.69, 0], [-0.98, -2.56, 0], [0, 0, -1.03]]}, {"site": "O2", "mean": -1.73, "tensor": [[-2.11, 1.0, 0.79], [0.99, -1.65, -0.61], [0.81, -0.6, -1.45]]}, {"site": "O3", "mean": -1.1, "tensor": [[-1.1, -0.06, -0.16], [-0.02, -1.09, -0.11], [-0.11, -0.07, -1.12]]}], "infrared_active_frequencies_cm-1": [86, 129, 131, 136, 158, 208, 232, 239, 318, 345, 399, 439, 445, 457, 497, 520, 528, 669, 693, 793, 817, 904, 943, 946, 1071, 1117, 1340, 1348, 1362], "permittivity_that_each_adds": [0.02, 0.02, 0.03, 0.0, 0.0, 0.11, 0.0, 0.01, 0.16, 0.14, 0.12, 0.28, 0.06, 0.37, 0.07, 0.0, 0.01, 0.03, 0.06, 0.05, 0.03, 0.3, 0.25, 0.09, 0.02, 0.01, 0.01, 0.02, 0.05], "other_optical_frequencies_cm-1": [145, 152, 286, 356, 479, 581, 760, 815, 1164, 1352], "highest_polar_longitudinal_frequency_cm-1": 1410}, "measured": ["Measured: refractive index 1.589 (O-form, orthorhombic, at 589 nm, greatest principal value).", "Measured: refractive index 1.578 (orthorhombic, at 589 nm, middle principal value, metastable phase).", "Measured: refractive index 1.545 (O-form, orthorhombic, at 589 nm, least principal value).", "Measured: size of the birefringence 0.044 (orthorhombic (metastable))."], "structure": {"cell": {"a": 8.137, "b": 16.367, "c": 5.32}, "sites": [["P", "16b", 0.0802, 0.0753, 0], ["O", "8a", 0, 0, 0.1431], ["O", "16b", 0.0709, 0.3637, 0.4746], ["O", "16b", 0.0842, 0.3062, 0.0188]], "relaxed_in": "r²SCAN", "starting_structure": "a measured one from the Crystallography Open Database"}, "ground_state": {"method": "r²SCAN", "program": "dft", "energy_above_hull_meV_per_atom": 7, "magnetic_order": "none"}, "notes_on_the_results": {"notes": ["Of the 2.29 that the ions add to the mean permittivity, 0.37 comes from the vibration at 457 cm⁻¹ (kinetic energy 68% O and 32% P), 0.30 from that at 904 cm⁻¹ (79% O and 21% P) and 0.28 from that at 439 cm⁻¹ (70% O and 30% P). The lowest vibration that adds 0.1 or more is at 208 cm⁻¹ (88% O and 12% P), and adds 0.11. The polar vibrations' mean frequency, weighted by what each adds and taken over inverse squares, is 445 cm⁻¹. That leaves out those under 208 cm⁻¹, which together add only 0.07.", "The lowest optical vibration's kinetic energy is 66% O and 34% P, and the highest one's 60% O and 40% P.", "The remaining notes are on the crystal's structure and ground state.", "The crystal lies 7 meV per atom above another structure of this formula, a measured one (COD 2003536) in space group Pnma, whose strongest bonds, judged by their lengths, form layers."]}, "run_times": {"this_property": ["r²SCAN DFPT Γ-point phonons, permittivity and Born charges with their ground state (14 atoms, 48 k-points, further k-points of its own for the field's response): 18 s on 16 vCPUs (AMD EPYC)."]}}